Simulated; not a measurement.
{"formula": "SrLa2S2F4", "space_group": "I4/mmm", "property": "point defect", "of": {"defect": "F on S's site"}, "method": {"name": "HSE06 supercell at one k-point, with the atoms held where r²SCAN left them after a search in PBEsol, and corrected for its size", "program": "VASP 6.6.1, with our DFT code for the band gap and the permittivities, and pydefect 0.10.1 for the correction"}, "notes": ["Charges from +1 to −1 were calculated, in a supercell of 81 atoms whose images lie 12.2 Å apart. There, at one mean-value k-point, away from Γ, VASP relaxed ten defect structures with PBEsol, and then, with r²SCAN, the best at each charge that the defect held. A relaxation stops, often at its first step in the second functional, once it is predicted to gain under 4 meV more in the first or 8 meV in the second, and that gain is counted. One that runs out of steps may have up to 50 meV left. The size correction (after Kumagai and Oba) uses a static permittivity of 11.3 to 14.9 by axis.", "Only the nearest neighbours are listed, so longer bonds may be left out.", "The remaining notes are on the crystal's structure and ground state.", "The gap in r²SCAN is typically 20 to 30% too narrow, by our tests."], "caution": "Some of these results are doubtful; see the notes after them.", "values": {"host_band_gap_eV": 2.75, "stable_charges": [1, 0], "further_charges_may_be_stable": true, "transition_levels": [{"charges": "+1/0", "above_valence_band_eV": 2.7, "below_conduction_band_eV": 0.04, "kind": "shallow donor"}]}, "structure": {"cell": {"a": 4.062, "c": 19.747}, "sites": [["Sr", "2a", 0, 0, 0], ["La", "4e", 0, 0, 0.345], ["S", "4e", 0, 0, 0.1966], ["F", "8g", 0, 0.5, 0.0726]], "relaxed_in": "r²SCAN", "starting_structure": "a calculated one, made by putting other elements into a structure from the Materials Project or the Crystallography Open Database and relaxing it with the learned potential PET-OMat"}, "ground_state": {"method": "r²SCAN", "program": "our DFT code", "energy_above_hull_meV_per_atom": 1, "magnetic_order": "none"}, "notes_on_the_results": {"notes": ["VASP then ran HSE06 on two of the defect's structures and on the perfect cell, with the atoms held. Those are the states that were stable in r²SCAN or might become so, and the hybrid hasn't tested any other charge. The valence-band top is the perfect cell's highest level, moved by r²SCAN's step from its k-point to the true top, and the gap of 2.7 eV is HSE06's by our DFT code.", "As the Fermi level rises through the gap, the defect's charge goes from +1 to 0. (+1/0) is shallow: no deeper state of its electron was found, and a hydrogen-like model with a calculated band mass of 0.58 free-electron masses binds it by roughly 0.042 eV. No negative state was found to be stable in the gap.", "Counting from the valence-band top, the study from r²SCAN's energies, in the same gap, has (+1/0) shallow, about 0.042 eV from the conduction-band bottom by a hydrogen-like model.", "At a charge of +1, it has 2 La at 2.56 Å, 4 F at 2.72 to 3.27 Å and 2 S at 3.37 Å, where S had 5 La at 2.93 to 2.99 Å, 4 F at 3.18 Å and 4 S at 3.56 Å (of which 3 La are now 3.24 to 3.39 Å away and 2 S are now 3.85 Å away), and lies 0.5 Å off the site.", "In HSE06 some of the charge is in a band at a charge of 0, so that state is left out.", "Much of the conduction-band bottom lies on La, whose 4f levels r²SCAN misplaces, so the defect's levels are less sure than usual. At a charge of −1 the extra electrons spread widely from each of the search's usual starting structures that settled in PBEsol, whose conduction band lies too low. So four distorted starting structures were relaxed again at a k-point where that band lies 0.61 eV higher. None gave a settled structure with those electrons localised in the gap. A DX centre isn't ruled out.", "These further numbers aren't settled. A state at a charge of 0 isn't counted, since some of the charge is in a band. If it is counted, then by HSE06's own states, at +1 and 0, (+1/0) lies 0.15 eV inside the conduction band. The energy of so spread an electron depends on the cell. At its one k-point, the perfect crystal's lowest empty level lies 0.37 eV above the conduction-band bottom, and the electron gains up to 0.09 eV by exchange with itself.", "A shallow level's depth isn't the hybrid's own, since the model takes its mass and permittivity from the study in r²SCAN. HSE06 often makes so wide a gap too narrow, by a few tenths of an eV or, in the widest, by over 2 eV, so levels may lie further from one edge or both than is given, and one just inside the true gap may be missed."], "on_the_method": {"known_error": "This sort of defect wasn't checked systematically, but donors' levels deeper than 0.1 eV were 0.3 eV from measured ones on average, and anion vacancies' 0.5 eV."}}, "run_times": {"this_property": ["Our DFT code, r²SCAN single point (9 atoms, 64 k-points): 6 s on 4 vCPUs (Intel Xeon).", "Our DFT code, HSE06 single point with band energies (9 atoms, 64 k-points, bands at 1 k-point): 9.2 min on 16 vCPUs (Intel Xeon).", "Our DFT code, r²SCAN single point with band energies (9 atoms, 147 k-points, bands at 4 k-points): 8 s on 4 vCPUs (Intel Xeon).", "Our DFT code, r²SCAN DFPT Γ-point phonons, permittivity and Born charges with their ground state (9 atoms, 100 k-points, further k-points of its own for the field's response): 20 s on 16 vCPUs (AMD EPYC).", "pydefect, finite-size charge corrections, 11 runs: 2 to 3 s each on 4 vCPUs, summing to 24 s.", "Its runs, timed or not, include those on the perfect crystal, and the semilocal search for the defect's structures."]}}